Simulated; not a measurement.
{"material": "amorphous SiO₂/largely crystalline HfO₂ with an oxide layer of Bi, at 3.6×10¹⁴ cations/cm²", "family": "thinner and thicker dipole layers between amorphous silica and largely crystalline hafnia", "design": {"dopant": "Bi", "codopant": null, "share": 50, "cations": 4}, "added_cations_1e14_per_cm2": {"Bi": 3.63}, "method": "Learned potentials made this structure. NEP89 quenched the two films, and PET-MAD relaxed them, and then, with every mass set to 25 u, melted the middle of the stack at 5000 K, held it at 3200 K for 4.5 ps, cooled it to 1400 K in 9 ps and then to 100 K, and relaxed it. r²SCAN at 500 eV (PAW, Γ point, dipole correction) then relaxed it for up to 12 steps, towards 0.12 eV/Å. Atoms tagged 0 stayed where the potentials put them, and those tagged 2 moved as one body. The undoped stacks' and crystalline oxides' values were calculated beforehand in the DFT code, with the same PAW files. A threshold shift is the vacuum step of a blank, which is the same stack with a layer of HfO₂, less this stack's. The blank's layer has as many cations as this one. What HSE06 adds to the blank is taken from a blank with eight. No cell was tested for whether bonds still join the silica to the hafnia.", "check_against_measurements": "At this dose the method failed its check. With La, Al and Y, mean shifts from the blank were 0.165 V off, where predicting no shift gives 0.166, though the three came out in the measured order. From the stack with no layer, which wasn't the check's zero, they were 0.05 V off. The measured values were interpolated or scaled from other doses, and the other elements and quantities are unchecked at this one. No measured shift was compared for Bi.", "limits": "There is no silicon channel, gate metal or fixed charge, and the layer was put at the interface by hand. The potentials have no explicit long-range electrostatics. PET-MAD's energies favour large dipoles more than r²SCAN's do, so it probably exaggerates differences between layers. The slab's free faces can set its gap. The melt's height is fixed by an assumed volume for each oxide, which the added thickness mostly repeats.", "note": "This is one small glass. Its step scatters from glass to glass by 0.6 to 1.2 V, depending on the layer, so only the mean of many is a prediction. A state's shares are as the DFT code divides it among the atoms, and another division would give other shares.", "zero_of_the_shifts": "The blank only adds HfO₂ to HfO₂, which should shift nothing, yet its vacuum step lies 0.21 ± 0.05 V from that of the stack with no layer, for an unknown cause. So the zero of these shifts is unsure by about that much, and those from the blank were mostly more negative than the measured ones.", "threshold_shift_of_all_cells_V": {"mean": -0.483, "standard_error": 0.069, "cells": 128, "mean_from_the_stack_with_no_layer": -0.269}, "r2SCAN": {"vacuum_step_hafnia_less_silica_eV": -1.143, "slab_gap_eV": 3.812, "highest_filled_state_shares": {"Si": 0.0, "O": 0.79, "Hf": 0.04, "Bi": 0.16}, "lowest_empty_state_shares": {"Si": 0.02, "O": 0.45, "Hf": 0.04, "Bi": 0.49}, "threshold_shift_V": -0.415, "largest_force_left_eV_per_angstrom": 0.067, "dopants": {"Bi": {"effective_coordination_number": 3.9, "oxygen_bond_angstrom": 2.226, "share_of_its_oxygens_on_Si": 0.36, "share_of_its_oxygens_on_Hf": 0.64}}, "Si_O_Si_bridges": 43, "oxygens_on_one_Si": 10, "O_O_bonds": 0}, "structure_from_the_learned_potentials": {"cell_angstrom": [10.5, 10.5, 28.0], "elements": "Si O Si O Si O Si Si O O O Si O Si O O O Si O O O O Si O Si O O O O Si O O O O O O Si Si Si Si Si O O O O O Si O O O O O O O O O Si O O O Si Si O O O Si O Si O O Si Si O O Hf Hf O O Hf O Hf O O O O Hf Hf O Hf O Hf O O Hf O O O O O Hf O Hf O O O O Hf O O O O Hf O O Hf O O Hf Hf O O Hf O Hf Hf O Hf O O O Hf O O O Hf O O O O O O Hf Hf O O Bi O O Bi Bi O O O Bi", "tags": "0101000011111101111111011001100100101110100001111000001000010100110100101212211221211221122211122111212111112212111122111222121212212212221212221111111111", "positions_angstrom": [[3.743, 9.258, 7.41], [6.367, 2.794, 10.79], [0.996, 9.025, 6.568], [2.11, 1.98, 11.589], [5.669, 6.847, 7.576], [3.729, 0.395, 7.623], [1.188, 6.043, 6.249], [9.689, 3.949, 6.018], [9.762, 8.941, 12.546], [4.31, 0.959, 10.65], [0.197, 3.284, 12.581], [8.744, 1.036, 9.48], [1.458, 7.503, 10.404], [2.607, 3.534, 11.978], [6.398, 7.084, 9.001], [7.851, 4.663, 14.916], [6.082, 4.385, 12.922], [9.01, 5.726, 15.147], [10.408, 4.417, 10.104], [8.704, 10.146, 10.325], [9.127, 6.291, 16.702], [2.643, 3.551, 13.617], [3.985, 4.706, 6.37], [7.338, 9.868, 12.711], [6.488, 3.931, 14.432], [5.349, 4.508, 5.444], [6.988, 3.467, 7.278], [9.231, 2.106, 10.58], [10.445, 4.893, 15.141], [10.188, 5.199, 8.683], [9.614, 4.097, 7.645], [3.242, 10.102, 12.582], [8.946, 6.193, 8.968], [3.477, 3.138, 6.609], [2.003, 5.004, 11.512], [4.702, 2.614, 8.69], [6.904, 4.122, 11.558], [10.272, 7.858, 13.654], [4.854, 2.457, 10.295], [4.295, 1.884, 7.306], [9.766, 3.455, 11.275], [2.595, 9.152, 6.261], [4.532, 5.652, 7.621], [8.241, 4.316, 5.312], [0.747, 9.041, 8.179], [4.001, 3.556, 11.131], [1.947, 6.62, 11.709], [7.962, 7.777, 10.996], [0.935, 6.95, 12.946], [8.18, 1.117, 6.274], [0.695, 7.567, 5.902], [9.844, 1.242, 8.283], [0.072, 10.287, 6.08], [0.232, 5.026, 5.431], [1.855, 10.184, 10.347], [2.716, 5.594, 5.845], [6.854, 4.629, 6.127], [5.634, 1.477, 6.494], [7.288, 1.22, 8.685], [8.444, 4.034, 11.999], [9.772, 1.103, 6.632], [8.404, 9.226, 11.659], [5.046, 8.304, 7.073], [3.22, 8.6, 8.803], [6.889, 5.396, 10.606], [7.652, 6.625, 9.893], [6.85, 6.189, 6.636], [1.753, 8.82, 9.468], [0.929, 5.877, 7.86], [10.278, 2.436, 5.834], [2.852, 0.551, 11.318], [7.044, 1.832, 7.189], [6.668, 3.18, 17.114], [3.088, 3.166, 20.675], [5.448, 1.496, 17.417], [1.839, 6.658, 22.262], [5.942, 4.913, 22.685], [6.575, 6.514, 17.067], [0.185, 1.422, 17.218], [0.692, 4.909, 22.688], [1.84, 3.161, 22.261], [1.711, 8.477, 18.708], [8.337, 3.16, 20.676], [4.218, 1.447, 19.084], [5.29, 4.695, 15.265], [9.751, 8.408, 21.157], [7.089, 3.161, 22.262], [4.192, 8.346, 18.899], [2.832, 3.158, 18.562], [0.695, 8.409, 22.682], [4.502, 8.413, 21.157], [5.616, 10.162, 20.872], [4.212, 4.948, 19.032], [5.495, 4.844, 17.442], [10.342, 1.614, 15.109], [0.694, 1.411, 22.684], [8.336, 6.664, 20.675], [9.486, 1.355, 18.994], [4.176, 3.109, 17.114], [2.823, 10.222, 18.527], [3.135, 4.914, 22.634], [8.01, 6.661, 18.521], [0.365, 6.657, 20.872], [6.966, 4.901, 18.927], [1.437, 3.226, 16.642], [6.921, 1.345, 18.836], [8.113, 10.198, 18.506], [9.49, 8.322, 18.806], [0.367, 3.161, 20.871], [3.086, 10.16, 20.674], [6.658, 2.316, 14.511], [9.752, 4.909, 21.158], [1.678, 1.508, 18.686], [4.162, 10.442, 17.052], [0.818, 3.199, 14.481], [3.438, 7.03, 12.198], [8.386, 1.414, 22.633], [1.838, 10.159, 22.259], [0.309, 8.566, 17.124], [1.216, 6.668, 17.086], [6.82, 0.094, 16.53], [9.752, 1.411, 21.158], [5.944, 1.411, 22.687], [7.088, 6.662, 22.26], [8.057, 3.151, 18.612], [3.136, 8.411, 22.632], [2.738, 6.698, 18.552], [3.136, 1.413, 22.627], [6.982, 8.53, 18.576], [8.383, 4.912, 22.63], [4.502, 4.912, 21.158], [9.488, 5.024, 19.006], [8.387, 8.412, 22.634], [8.336, 10.162, 20.676], [0.231, 4.862, 17.372], [5.615, 3.161, 20.873], [3.086, 6.661, 20.675], [5.944, 8.414, 22.684], [9.393, 10.232, 16.944], [0.363, 10.16, 20.872], [3.93, 6.409, 16.867], [4.504, 1.411, 21.156], [7.09, 10.161, 22.263], [5.615, 6.663, 20.87], [1.426, 10.236, 16.971], [5.414, 8.445, 17.007], [0.223, 8.443, 15.072], [1.7, 4.845, 18.772], [8.003, 0.635, 14.723], [3.681, 6.082, 14.715], [4.802, 7.857, 14.449], [9.006, 6.851, 14.003], [9.458, 3.173, 17.202], [4.803, 8.66, 12.471]]}, "structure_after_r2SCAN": {"cell_angstrom": [10.5, 10.5, 28.0], "elements": "Si O Si O Si O Si Si O O O Si O Si O O O Si O O O O Si O Si O O O O Si O O O O O O Si Si Si Si Si O O O O O Si O O O O O O O O O Si O O O Si Si O O O Si O Si O O Si Si O O Hf Hf O O Hf O Hf O O O O Hf Hf O Hf O Hf O O Hf O O O O O Hf O Hf O O O O Hf O O O O Hf O O Hf O O Hf Hf O O Hf O Hf Hf O Hf O O O Hf O O O Hf O O O O O O Hf Hf O O Bi O O Bi Bi O O O Bi", "tags": "0101000011111101111111011001100100101110100001111000001000010100110100101212211221211221122211122111212111112212111122111222121212212212221212221111111111", "positions_angstrom": [[3.743, 9.258, 7.41], [6.395, 2.676, 10.784], [0.996, 9.025, 6.568], [2.15, 1.953, 11.547], [5.669, 6.847, 7.576], [3.729, 0.395, 7.623], [1.188, 6.043, 6.249], [9.689, 3.949, 6.018], [9.862, 8.921, 12.317], [4.322, 0.894, 10.599], [0.28, 3.302, 12.469], [8.74, 1.0, 9.459], [1.417, 7.458, 10.303], [2.635, 3.52, 11.884], [6.398, 7.084, 9.001], [7.88, 4.712, 14.702], [6.082, 4.44, 12.759], [9.052, 5.762, 14.909], [10.412, 4.381, 10.065], [8.666, 10.066, 10.212], [9.151, 6.363, 16.447], [2.734, 3.583, 13.515], [3.985, 4.706, 6.37], [7.402, 9.818, 12.638], [6.505, 3.979, 14.26], [5.349, 4.508, 5.444], [6.988, 3.467, 7.278], [9.265, 2.021, 10.589], [10.487, 4.941, 14.92], [10.188, 5.199, 8.683], [9.614, 4.097, 7.645], [3.286, 10.071, 12.547], [8.946, 6.193, 8.968], [3.477, 3.138, 6.609], [2.046, 4.983, 11.384], [4.702, 2.614, 8.69], [6.933, 4.051, 11.455], [10.358, 7.871, 13.458], [4.879, 2.391, 10.276], [4.295, 1.884, 7.306], [9.785, 3.409, 11.221], [2.595, 9.152, 6.261], [4.532, 5.652, 7.621], [8.241, 4.316, 5.312], [0.747, 9.041, 8.179], [4.041, 3.518, 11.071], [2.014, 6.597, 11.564], [7.921, 7.699, 11.0], [1.073, 6.962, 12.849], [8.18, 1.117, 6.274], [0.695, 7.567, 5.902], [9.844, 1.242, 8.283], [0.072, 10.287, 6.08], [0.232, 5.026, 5.431], [1.848, 10.153, 10.35], [2.716, 5.594, 5.845], [6.854, 4.629, 6.127], [5.634, 1.477, 6.494], [7.288, 1.22, 8.685], [8.459, 3.968, 11.949], [9.772, 1.103, 6.632], [8.43, 9.165, 11.561], [5.046, 8.304, 7.073], [3.22, 8.6, 8.803], [6.938, 5.246, 10.414], [7.645, 6.577, 9.863], [6.85, 6.189, 6.636], [1.746, 8.808, 9.453], [0.929, 5.877, 7.86], [10.278, 2.436, 5.834], [2.869, 0.515, 11.297], [7.044, 1.832, 7.189], [6.716, 3.287, 16.838], [3.118, 3.259, 20.396], [5.483, 1.597, 17.118], [1.87, 6.751, 21.982], [5.973, 5.006, 22.406], [6.597, 6.613, 16.813], [0.23, 1.481, 17.0], [0.723, 5.002, 22.408], [1.87, 3.254, 21.982], [1.744, 8.566, 18.46], [8.368, 3.253, 20.396], [4.263, 1.54, 18.794], [5.319, 4.779, 15.061], [9.782, 8.502, 20.878], [7.12, 3.254, 21.982], [4.228, 8.434, 18.598], [2.865, 3.244, 18.292], [0.725, 8.502, 22.402], [4.532, 8.506, 20.878], [5.647, 10.255, 20.592], [4.235, 5.034, 18.767], [5.528, 4.937, 17.202], [10.42, 1.655, 14.911], [0.725, 1.504, 22.405], [8.367, 6.757, 20.395], [9.512, 1.442, 18.729], [4.211, 3.2, 16.84], [2.876, 10.305, 18.246], [3.166, 5.007, 22.354], [8.036, 6.754, 18.261], [0.396, 6.75, 20.592], [6.996, 4.994, 18.671], [1.501, 3.313, 16.443], [6.945, 1.441, 18.552], [8.132, 10.294, 18.25], [9.516, 8.401, 18.549], [0.398, 3.254, 20.592], [3.116, 10.253, 20.394], [6.65, 2.363, 14.317], [9.782, 5.002, 20.879], [1.72, 1.583, 18.443], [4.209, 10.535, 16.759], [0.908, 3.242, 14.362], [3.53, 7.018, 11.935], [8.417, 1.507, 22.354], [1.869, 10.252, 21.979], [0.345, 8.65, 16.895], [1.25, 6.751, 16.834], [6.886, 0.199, 16.254], [9.783, 1.504, 20.878], [5.974, 1.504, 22.407], [7.118, 6.755, 21.981], [8.091, 3.244, 18.338], [3.167, 8.504, 22.352], [2.765, 6.784, 18.289], [3.166, 1.506, 22.347], [7.006, 8.632, 18.296], [8.414, 5.005, 22.35], [4.532, 5.005, 20.879], [9.512, 5.121, 18.737], [8.418, 8.504, 22.354], [8.366, 10.256, 20.397], [0.269, 4.956, 17.143], [5.646, 3.254, 20.594], [3.117, 6.754, 20.395], [5.975, 8.507, 22.405], [9.431, 10.309, 16.694], [0.394, 10.253, 20.592], [3.952, 6.476, 16.606], [4.534, 1.504, 20.876], [7.12, 10.254, 21.983], [5.646, 6.756, 20.591], [1.472, 10.313, 16.716], [5.459, 8.532, 16.701], [0.246, 8.517, 14.858], [1.728, 4.934, 18.533], [8.072, 0.719, 14.499], [3.696, 6.108, 14.477], [4.86, 7.844, 14.188], [9.078, 6.869, 13.75], [9.51, 3.254, 16.949], [4.862, 8.67, 12.263]]}, "run_times": ["melt and quench of 2 cells with the learned potential PET-MAD, 64 runs (154 atoms): 1,754 to 5,091 s each on 4 vCPUs (AMD EPYC, Intel Xeon).", "r²SCAN relaxation, 128 runs (154 atoms): 95 to 1,143 s each on 16 vCPUs (AMD EPYC, Intel Xeon).", "HSE06 single point, 4 runs (154 atoms): 344 to 1,081 s each on 16 vCPUs (AMD EPYC, Intel Xeon)."]}